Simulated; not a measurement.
{"formula": "CoRuF5", "space_group": "C2/c", "property": "magnetic ordering temperature, exchange couplings and magnons", "method": {"name": "r²SCAN+U (U = 2.3 eV on Co) fit to collinear orders' energies, with a classical Monte Carlo", "program": "The DFT code and UppASD 6.0.2", "known_error": "On oxides and fluorides with a U it was mostly too low, and came within a quarter of the measured ordering temperature for 7 of 9 in our first test but only 1 of 11 in a second, where it gave 0.1 to 2 times the measured one, and it was far too high for a ferromagnetic iodide."}, "notes": ["These values belong to the calculated collinear order, which may well not be the real one, and another order would have others.", "The couplings are from the energies of collinear orders, with the relaxed crystal held. 23 runs were made, in cells of up to 28 atoms. The k-meshes have 60 to 128 points.", "The model leaves out anisotropy, which can hold a collinear order against a small gain.", "The Curie–Weiss temperature is much rougher than an ordering temperature, and can have the wrong sign where couplings compete.", "A coupling's neighbours are the number of such pairs that an atom of its first site has, on average.", "With a U the couplings and magnons may still be too strong. Classical spins order too low, which can hide that in the temperature.", "The remaining notes are on the crystal's structure and ground state.", "r²SCAN+U can choose the wrong magnetic order, or give one to a crystal that really has none."], "caution": "Some of these results are doubtful; see the notes after them.", "structure": {"cell": {"a": 8.572, "b": 6.304, "c": 7.428, "beta": 114.78}, "sites": [["Co", "4e", 0, 0.4719, 0.25], ["Ru", "4a", 0, 0, 0], ["F", "4e", 0, 0.1315, 0.25], ["F", "8f", 0.0295, 0.3055, 0.961], ["F", "8f", 0.2513, 0.4557, 0.3577]], "relaxed_in": "r²SCAN+U (U = 2.3 eV on Co)", "starting_structure": "a calculated one from the Alexandria database"}, "values": {"neel_temperature_K": null, "mean_field_temperature_K": null, "curie_weiss_temperature_K": 2.4, "model_keeps_the_order": false, "magnon_bandwidth_meV": null, "mean_spins_with_what_they_induce_μB": {"Co": 3.0, "Ru": 1.0}, "chief_couplings": [{"pair": "Co–Ru", "distance_Å": 3.51, "neighbours": 2, "spins": "half opposed", "J_meV": 0.59}, {"pair": "Co–Ru", "distance_Å": 3.81, "neighbours": 2, "spins": "half opposed", "J_meV": 0.66}, {"pair": "Co–Ru", "distance_Å": 3.9, "neighbours": 2, "spins": "parallel", "J_meV": 1.33}, {"pair": "Co–Ru", "distance_Å": 5.42, "neighbours": 2, "spins": "opposed", "J_meV": 0.11}, {"pair": "Ru–Ru", "distance_Å": 3.71, "neighbours": 2, "spins": "opposed", "J_meV": -0.57}, {"pair": "Ru–Ru", "distance_Å": 5.36, "neighbours": 4, "spins": "half opposed", "J_meV": -0.03}, {"pair": "Ru–Ru", "distance_Å": 6.3, "neighbours": 2, "spins": "opposed", "J_meV": 0.27}, {"pair": "Co–Co", "distance_Å": 3.73, "neighbours": 2, "spins": "opposed", "J_meV": -1.3}, {"pair": "Co–Co", "distance_Å": 6.3, "neighbours": 2, "spins": "opposed", "J_meV": -0.1}]}, "ground_state": {"method": "r²SCAN+U", "program": "dft", "energy_above_hull_meV_per_atom": 75, "magnetic_order": "antiferromagnetic", "kind_of_order_is_decided_in_this_method": false}, "notes_on_the_results": {"notes": ["They are fitted to E = −Σ J e·e over pairs of unit vectors, so a positive J favours parallel spins. There are 16 couplings, out to 6.3 Å, which take in those of longer bonds. Of the couplings, 7 are too small to tell from none, and taken as none. The fit misses the energies by 0.05 meV per spin, where those energies span 5.7 meV per spin. With only 7 of the couplings it misses by 0.11, so the others may be standing in for something else, and the results are rough.", "All of one atom's couplings add up to: Co +5.26, Ru +3.06 meV. In such a sum each counts as positive where it favours this order. In the model, parallel spins lie 0.28 meV per spin above this order, with the structure held.", "Cooled in UppASD, the model ends in a spiral or canted state, 0.39 meV per spin below this order. That gain is 15.7% of the cooled state's energy. In that state the Co–Ru pairs at 3.51 Å that are opposed in this order have a mean cosine of +0.38, and the Co–Ru pairs at 3.81 Å that are opposed in this order have a mean cosine of +0.38.", "In a classical Monte Carlo (UppASD) the cooled state orders at 11 K, against 19 K in mean field. Since that state isn't the collinear order that was calculated, neither of its temperatures is given as a value.", "With the same couplings, quantum spins that all had one S would have mean-field and Curie–Weiss temperatures (S + 1)/S times as large as these classical ones. But the model's moments differ in size, and if the real spins do too, no such factor holds.", "The remaining notes are on the crystal's structure and ground state.", "The magnetic order is undecided, since the lowest states are too close to rank with confidence.", "The gap depends on the order: in r²SCAN+U and on the same k-points, another state, with a net moment of 4.0 μB per formula unit, has a gap that is 0.14 eV narrower.", "The crystal has moments on Ru, which has no U, and in our tests on such compounds the gap in r²SCAN+U was typically a third of HSE06's.", "The ground state leaves out spin–orbit coupling, which is strong on Ru, and can change or remove the moments, and with them the order and any gap."]}, "run_times": {"this_property": ["r²SCAN+U single point, 23 runs (spin-polarised): from 17 s (14 atoms, 128 k-points) to 60 s (28 atoms, 60 k-points) on 16 vCPUs (AMD EPYC), summing to 13 min.", "UppASD, classical Heisenberg Monte Carlo temperature scan with the model's ground state (8 spins and 56 couplings per cell, supercells of some thousands of spins): 31 s on 16 vCPUs (AMD EPYC).", "Together these used 3.5 vCPU-hours."]}}